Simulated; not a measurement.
{"formula": "CrRuIr2", "space_group": "Pmm2", "property": "altermagnetism and spin splitting", "method": {"name": "r²SCAN", "program": "dft", "known_error": "Its classing of a given order agreed with a second analysis for all 137 antiferromagnets in our tests, so it is as sure as the calculated order and structure."}, "notes": ["The values leave out spin–orbit coupling.", "The remaining notes are on the crystal's structure and ground state.", "r²SCAN puts the magnetic metals Cr, Fe and Co too low in energy beside many of their compounds, so one that has been made can seem unstable, most of all where that element is among its competing phases.", "r²SCAN can give a metal moments that are too large, or that the real one lacks, and can choose the wrong order."], "values": {"is_altermagnet": false, "largest_spin_moment_within_a_sphere_μB": 2.23}, "structure": {"cell": {"a": 2.705, "b": 4.314, "c": 4.664}, "sites": [["Cr", "1a", 0, 0, 0], ["Ru", "1b", 0, 0.5, 0.3311], ["Ir", "1c", 0.5, 0, 0.4928], ["Ir", "1d", 0.5, 0.5, 0.8339]], "relaxed_in": "r²SCAN", "starting_structure": "a calculated one from the Alexandria database"}, "ground_state": {"method": "r²SCAN", "program": "dft", "energy_above_hull_meV_per_atom": 2, "magnetic_order": "antiferromagnetic"}, "notes_on_the_results": {"notes": ["In the calculated order, spins are opposed in all of the Cr–Cr pairs at 2.70 Å. The real crystal's pattern can be another.", "It isn't an altermagnet, since a translation takes one spin's atoms to the other's, which makes the two spins' bands the same at every k-point. None of the orders that were searched is one."]}}